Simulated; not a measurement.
{"formula": "Cs4Sr3Br10", "space_group": "I4/mmm", "property": "spin–orbit splittings at the band edges", "method": {"name": "r²SCAN with spin–orbit coupling", "program": "dft", "known_error": "In our tests on 11 semiconductors with no atom heavier than tellurium, r²SCAN's split-off energies were typically 5% under the measured ones (in Carrier and Wei, arXiv:cond-mat/0403409), while its gaps are usually too narrow, and its spin splittings have had only one test against measurement (Sakano et al., arXiv:1205.3005)."}, "notes": ["The bands, and so the gap, were made self-consistent with spin–orbit coupling, with no atom moved.", "The crystal has an inversion, which with time reversal keeps every level twofold, so no band's spins are split.", "Coordinates of k are in the reciprocal axes of the conventional cell.", "The remaining notes are on the crystal's structure and ground state.", "The gap of a halide in r²SCAN+rVV10 is typically 25 to 35% too narrow, by our tests."], "values": {"r²SCAN_gap_without_the_coupling_eV": 4.97, "r²SCAN_gap_with_the_coupling_eV": 4.89, "valence_top_at": "zone-boundary point k = (0.5, 0.5, 0)", "conduction_bottom_at": "Γ", "valence_spin_splitting_meV": 0, "valence_spin_splitting_coefficient_α_eV_Å": 0, "conduction_spin_splitting_meV": 0, "conduction_spin_splitting_coefficient_α_eV_Å": 0}, "structure": {"cell": {"a": 5.893, "c": 41.356}, "sites": [["Cs", "4e", 0, 0, 0.3002], ["Cs", "4e", 0, 0, 0.4309], ["Sr", "2a", 0, 0, 0], ["Sr", "4e", 0, 0, 0.1439], ["Br", "4c", 0, 0.5, 0], ["Br", "4e", 0, 0, 0.0715], ["Br", "4e", 0, 0, 0.2153], ["Br", "8g", 0, 0.5, 0.1392]], "relaxed_in": "r²SCAN+rVV10", "starting_structure": "a calculated one from the Alexandria database"}, "ground_state": {"method": "r²SCAN+rVV10", "program": "dft", "energy_above_hull_meV_per_atom": 42, "magnetic_order": "none"}, "notes_on_the_results": {"notes": ["Without the coupling, the valence edge at the zone-boundary point k = (0.5, 0.5, 0) has three levels within 69 meV. With it, the second pair of levels there lies 64 meV lower than the first, and the third 104 meV lower. The closest fit to one threefold level has a split-off energy of 55 meV. That doesn't count as a value, since without the coupling another level lies only 56 meV beyond them, and may be among those pairs.", "Without the coupling, the conduction edge isn't a threefold level that lies clear of the other bands, so it gets no split-off energy."]}, "run_times": {"this_property": ["r²SCAN single point, 2 runs (17 atoms): 15 s (81 k-points) and 21 s (25 k-points) on 4 vCPUs.", "r²SCAN single point with band energies, 2 runs (17 atoms, 25 k-points): 8 s (bands at 19 k-points) and 36 s (bands at 35 k-points) on 16 vCPUs (AMD EPYC).", "r²SCAN+SOC single point with band energies (17 atoms, 25 k-points, with a search for the band edges over many further k-points): 17 s on 16 vCPUs (AMD EPYC).", "Together these used 19 vCPU-minutes."]}}